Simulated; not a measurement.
{"formula": "VCr3", "space_group": "Immm", "property": "optical response and colour of a metal", "method": {"name": "r²SCAN", "program": "dft", "known_error": "In our tests on 21 metals, its reflectance near 633 nm missed the measured one by 4 percentage points in the median, but by 19 to 28 in copper, TiN and AuAl₂, and in an earlier test by 38 in VN."}, "notes": ["The spectrum is that of independent particles, without local fields or spin–orbit coupling. The free electrons' damping isn't calculated, but taken as 0.1 eV. The transitions between bands are smeared by 0.1 eV, and their lifetimes, which would smooth peaks and dips, are left out.", "A reflectance is a flat surface's at normal incidence, and the colour is that of its mirror reflection in daylight. They and ε are means over polarisations. The film is free-standing and has that mean ε, and the sunlight is AM1.5G. The sphere is far smaller than the wavelength, and a value for a range is a mean over photon energy.", "These are the figures of the magnetic order that is given, and can change much with that order. The plasma energy and colour can be far off if the moments are false.", "The lowest plasmon is taken as the first energy at which ε₁ rises through zero with an ε₂ under 2, or under 5 if that zero is sharp. The strongest peak of energy loss can lie far higher. Over 8 eV ε₁ often grazes zero, so the plasmon can be many eV wide, and another zero could have counted. Its energy hasn't been tested against measurement.", "The remaining notes are on the crystal's structure and ground state.", "r²SCAN puts the magnetic metals Cr, Fe and Co too low in energy beside many of their compounds, so one that has been made can seem unstable, most of all where that element is among its competing phases.", "r²SCAN can give a metal moments that are too large, or that the real one lacks, and can choose the wrong order."], "values": {"unscreened_plasma_energy_of_free_electrons_eV": 4.65, "least_unscreened_plasma_energy_over_polarisations_eV": 3.96, "polarisation_of_plasmon_and_onset": "along a", "lowest_plasmon_eV": 10.1, "interband_onset_eV": null, "reflectance_percent": {"450 nm": 56, "550 nm": 57, "633 nm": 56, "650 nm": 56}, "permittivity_at_633_nm": {"ε1": 22, "ε2": 31}, "interband_ε2": {"0.5 eV": 18, "0.75 eV": 7.5, "1 eV": 8.8, "1.25 eV": 8.8, "1.5 eV": 13, "2 eV": 32, "3 eV": 27, "5 eV": 11}, "colour_CIELAB": {"L*": 80, "a*": -1, "b*": 0, "C*": 1}, "sunlight_absorbed_by_an_opaque_piece_percent": 46, "daylight_through_a_10_nm_film_percent": 12, "width_of_hyperbolic_range_eV": 0.0, "absorption_of_a_small_sphere_in_water_um2_per_um3": {"400 to 700 nm": 7.4, "700 to 1350 nm": 4.1}, "mean_interband_ε2_from_800_to_2500_nm": 9.9}, "structure": {"cell": {"a": 2.922, "b": 4.181, "c": 8.451}, "sites": [["V", "2a", 0, 0, 0], ["Cr", "2c", 0.5, 0.5, 0], ["Cr", "4j", 0.5, 0, 0.2515]], "relaxed_in": "r²SCAN", "starting_structure": "a calculated one from the Open Quantum Materials Database"}, "ground_state": {"method": "r²SCAN", "program": "dft", "energy_above_hull_meV_per_atom": 31, "magnetic_order": "antiferromagnetic"}, "notes_on_the_results": {"notes": ["The free electrons' plasma energy is 4.65 eV (5.5 along a, 4.4 along b and 4.0 along c). The plasmon is given for light polarised along a, where the crystal conducts best. That polarisation's ε₁ first rises through zero at 1.09 eV, but with an ε₂ of 6.9 that is too damped to count as a plasmon. The lowest zero that is sharp, or has little loss, is the plasmon at 10.10 eV.", "Up to 8 eV, the mean ε₂ of the transitions between bands has local peaks of 33 at 2.1 eV and 4.5 at 7.6 eV. For light polarised along a, the ε₂ of the transitions between bands is already over 1 at 0.3 eV, the lowest energy that is looked at, so no onset is given. A clear window, in which it stays under 1 just above the plasmon, is looked for only where the plasmon lies under 5 eV.", "Between 0.5 and 5 eV, a small sphere of it in water absorbs with its most prominent peak at 1.04 eV, where its cross-section for each volume is 8.2 μm² per μm³ and ε is −3.3 + 7.4i for the polarisation that absorbs most. By 5 eV that cross-section has risen further, to 31. The sphere's plasmon needs ε₁ near −3.5 and a small ε₂.", "From 3.26 eV to 3.70 eV, ε₁ is negative for one polarisation and positive for another, and that is the widest of several such stretches. But to count as hyperbolic it has to be larger in size than ε₂ in both, and no such range is 0.05 eV wide. Within that stretch it comes nearest at 3.60 eV, where ε is 1.6 + 24i along a, −0.83 + 28i along b and −1.7 + 25i along c."]}, "run_times": {"this_property": ["r²SCAN single point with independent-particle optics (8 atoms, 840 k-points, 74 empty bands, spin-polarised): 33 min on 16 vCPUs (Intel Xeon)."]}}